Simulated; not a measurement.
{"formula": "LiTl2GeCl5", "space_group": "Cmc2_1", "property": "orbital make-up of the electronic states", "method": {"name": "r²SCAN+rVV10, with Löwdin's projections of the states", "program": "our DFT code", "known_error": "In our tests on 61 crystals, our DFT code and VASP agreed within 0.05 eV on a centre and 1 point on a share nine times in ten, but another choice of orbitals often changes a share by 10 to 60% of itself, and typically moves a centre by 0.1 eV, or by 0.3 for an early metal's d and 0.7 for a metal's p."}, "notes": ["Our DFT code projects the states on free atoms' orbitals, made orthogonal by Löwdin's method, and our own script averages over energy, so counts and shares are approximate.", "A shell's centre is the mean energy of the middle 80% of its filled states, over all its element's atoms, and its marks are the means around their 10% and 90% points. Its count includes its share of the bonds, so a formally empty shell has one too.", "Energies are from the valence-band top, and states are counted down to −17 eV. A shell may have gaps between its marks, so its centre is a mean and needn't be a level. Weight in a distant band can pull a mark far out, and the centre too.", "The shares of the highest filled and the lowest empty state are means over any states that are degenerate with them. Those within 0.3 eV can differ, since a flatter band nearby can outweigh that state.", "The rest of the states lies in shells that aren't named, such as most elements' outer s, or in no orbital, as between the atoms. Most metals' empty p shells aren't projected on, so their neighbours' counts and shares take in part of that weight.", "These states are calculated without spin–orbit coupling, which would split Tl 6p.", "The remaining notes are on the crystal's structure and ground state.", "Without spin–orbit coupling, the gap in r²SCAN+rVV10 of a halide of Tl or Pb is typically about 10% too narrow."], "structure": {"cell": {"a": 4.023, "b": 18.297, "c": 12.808}, "sites": [["Li", "4a", 0, 0.0601, 0], ["Tl", "4a", 0, 0.3725, 0.1627], ["Tl", "4a", 0, 0.4031, 0.7714], ["Ge", "4a", 0, 0.285, 0.4415], ["Cl", "4a", 0, 0.0019, 0.6576], ["Cl", "4a", 0, 0.1552, 0.4654], ["Cl", "4a", 0, 0.1869, 0.0808], ["Cl", "4a", 0, 0.2249, 0.8044], ["Cl", "4a", 0, 0.4507, 0.4066]], "relaxed_in": "r²SCAN+rVV10", "starting_structure": "a calculated one from the Alexandria database"}, "values": {"filled_shells": {"Tl 6s": {"electrons_per_atom": 1.9, "centre_eV": -3.22, "lower_mark_eV": -4.9, "upper_mark_eV": -0.6}, "Tl 6p": {"electrons_per_atom": 0.8, "centre_eV": null, "lower_mark_eV": null, "upper_mark_eV": -1.4}, "Ge 4s": {"electrons_per_atom": 1.9, "centre_eV": -5.59, "lower_mark_eV": -9.0, "upper_mark_eV": -0.2}, "Ge 4p": {"electrons_per_atom": 1.5, "centre_eV": null, "lower_mark_eV": null, "upper_mark_eV": -2.3}, "Cl 3p": {"electrons_per_atom": 5.5, "centre_eV": -2.29, "lower_mark_eV": -4.0, "upper_mark_eV": -1.0}}, "shares_within_0.3_eV_of_the_valence_band_top_percent": {"Cl 3p": 65, "Ge 4s": 21, "Tl 6s": 9, "Ge 4p": 2, "Tl 6p": 2, "the rest": 1}, "shares_within_0.3_eV_of_the_conduction_band_bottom_percent": {"Ge 4p": 61, "Tl 6p": 18, "Cl 3p": 8, "Tl 6s": 1, "the rest": 13}, "shares_of_the_highest_filled_state_percent": {"Cl 3p": 68, "Ge 4s": 24, "Tl 6s": 5, "Ge 4p": 2, "the rest": 1}, "shares_of_the_lowest_empty_state_percent": {"Ge 4p": 61, "Tl 6p": 19, "Cl 3p": 5, "Tl 6s": 1, "the rest": 14}}, "ground_state": {"method": "r²SCAN+rVV10", "program": "our DFT code", "energy_above_hull_meV_per_atom": 41, "magnetic_order": "none"}, "notes_on_the_results": {"notes": ["Part of Tl 6p lies far down, among the s bands, which pull its lower mark down to −14.7 eV, and can pull its centre too, which comes out at −5.07 eV, so neither is given as a value.", "Part of Ge 4p lies far down, among the s bands, which pull its lower mark down to −14.8 eV, and can pull its centre too, which comes out at −4.79 eV, so neither is given as a value."]}, "run_times": {"this_property": ["Our DFT code, r²SCAN+rVV10 single point with density of states (18 atoms, 147 k-points, 980-point k-mesh for the density of states): 2.5 min on 16 vCPUs (Intel Xeon)."]}}